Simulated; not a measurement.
{"formula": "FePt8Cu2", "space_group": "C2/m", "property": "magnetic ground state among collinear orders", "method": {"name": "r²SCAN", "program": "dft", "known_error": "On metals of V to Ni other than oxides and halides in our tests, it told rightly whether a magnet has a net moment or is an antiferromagnet in 82 of 96, made strong magnets' net moments 14% too large on average, and gave moments to 13 of 22 that have no magnetic order. Its competing phases and elements may have used any of our builds. Put on one zero, their energies agreed within 0.13 meV per atom in nine of ten, but about one magnetic run in fifty ended in another state."}, "notes": ["The moments are spins alone, and a site's is that within a sphere whose radius is about 0.4 of its atom's shortest bond.", "A label such as Pt1 counts that element's sites, in the structure's order.", "The values with spin–orbit coupling rest on a further run, with no atom moved and the spins started along c. All the others leave it out.", "r²SCAN puts the magnetic metals Cr, Fe and Co too low in energy beside many of their compounds, so one that has been made can seem unstable, most of all where that element is among its competing phases.", "Plain r²SCAN's moments in the antiferromagnetic metals that we tested were about right where the measured ones are large, but 1 to 2 μB too high where those are about 2 μB or less. Plain r²SCAN also gives moments, small or large, to many metals that have no magnetic order."], "caution": "Some of these results are doubtful; see the notes after them.", "values": {"magnetic_order": "antiferromagnetic", "kind_of_order_is_decided_in_this_method": true, "net_moment_μB_per_formula_unit": 0.0, "site_moments_μB": {"Fe": [3.53, -3.53], "Pt1": [0.15, -0.15], "Pt2": [0.12, -0.12], "Pt3": [0.19, -0.19], "Pt4": [0.09, -0.09]}, "with_spin_orbit": {"sizes_of_spin_moments_μB": {"Fe": 3.5, "Pt": 0.13}}, "without_it_on_the_same_k_points": {"sizes_of_spin_moments_μB": {"Fe": 3.53, "Pt": 0.14}}, "list_of_orders": [{"order": "the ground state's order (spins opposed in none of the Fe–Fe pairs at 3.90 Å, all at 6.12 Å and none at 7.21 Å)", "energy_meV_per_magnetic_atom": -2.9}, {"order": "parallel spins", "energy_meV_per_magnetic_atom": 0}, {"order": "spins opposed in none of the Fe–Fe pairs at 3.90 Å, all at 6.12 Å and all at 7.21 Å", "energy_meV_per_magnetic_atom": 0.4}, {"order": "spins opposed in none of the Fe–Fe pairs at 3.90 Å, none at 6.12 Å and all at 7.21 Å", "energy_meV_per_magnetic_atom": 2.9}, {"order": "spins opposed in all of the Fe–Fe pairs at 3.90 Å, none at 6.12 Å and half at 7.21 Å", "energy_meV_per_magnetic_atom": 37}]}, "structure": {"cell": {"a": 13.874, "b": 3.896, "c": 6.122, "beta": 105.86}, "sites": [["Fe", "2a", 0, 0, 0], ["Pt", "4i", 0.095, 0, 0.4473], ["Pt", "4i", 0.181, 0, 0.9152], ["Pt", "4i", 0.3631, 0, 0.815], ["Pt", "4i", 0.453, 0, 0.2728], ["Cu", "4i", 0.2736, 0, 0.3664]], "relaxed_in": "r²SCAN", "starting_structure": "a calculated one from the Alexandria database"}, "ground_state": {"method": "r²SCAN", "program": "dft", "energy_above_hull_meV_per_atom": 35}, "notes_on_the_results": {"notes": ["By their coarse meshes of k-points, the list's energies can be several meV off.", "Spins are parallel out to 3.90 Å, and opposed in all of the Fe–Fe pairs at 6.12 Å and in none at 7.21 Å. The spins form alternating (001) layers, 5.9 Å apart.", "This is the lowest state found from eight collinear starts. The list's distances and energies, per Fe, are from rougher runs with fewer k-points, on the structure relaxed from parallel spins. With the full k-points, and relaxed only where that promised a gain, this state lies 9.2 meV per Fe below parallel spins. Relaxing this order promised next to no gain, so its structure is the one to which the parallel start relaxed. The list leaves out further states, from +16.1 up."]}}